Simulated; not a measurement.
{"formula": "CuCd(SeO3)2", "space_group": "P2_1/c", "property": "relaxed structure and ground state", "method": {"name": "revPBE+D3", "program": "dft", "in_general": "The crystal is relaxed with density functional theory in a plane-wave PAW code, using revPBE+D3, with spin. That is revPBE, a GGA functional, with the D3(BJ) correction for dispersion forces. DFT starts from a learned potential's guess (PET-MAD or PET-OMat) where that lies near the starting structure, and from the starting structure too where the guess goes far. A few collinear magnetic orders are tried wherever a moment survives, and the relaxation keeps the starting symmetry unless such an order lowers it. All this is at 0 K, for perfectly ordered crystals, without zero-point energy, spin–orbit coupling or a Hubbard U."}, "structure": {"cell": {"a": 7.597, "b": 10.45, "c": 7.234, "beta": 94.06}, "sites": [["Cu", "4e", 0.186, 0.0861, 0.4821], ["Cd", "4e", 0.2365, 0.0563, 0.0199], ["Se", "4e", 0.0713, 0.7236, 0.7458], ["Se", "4e", 0.4436, 0.6093, 0.1936], ["O", "4e", 0.046, 0.6224, 0.9309], ["O", "4e", 0.0526, 0.6154, 0.5644], ["O", "4e", 0.1409, 0.2104, 0.2768], ["O", "4e", 0.2851, 0.011, 0.7177], ["O", "4e", 0.3694, 0.0132, 0.3341], ["O", "4e", 0.4873, 0.6468, 0.4216]], "relaxed_in": "revPBE+D3", "starting_structure": "a measured one from the Crystallography Open Database", "before_relaxation": {"space_group": "P2_1/c", "cell": {"a": 7.515, "b": 10.394, "c": 7.257, "beta": 94.4}, "sites": [["Cu", "4e", 0.1835, 0.0819, 0.4769], ["Cd", "4e", 0.2396, 0.0497, 0.0134], ["Se", "4e", 0.0676, 0.7201, 0.7462], ["Se", "4e", 0.4468, 0.6071, 0.1975], ["O", "4e", 0.0433, 0.6198, 0.9278], ["O", "4e", 0.0477, 0.6139, 0.5687], ["O", "4e", 0.139, 0.2109, 0.2787], ["O", "4e", 0.2882, 0.011, 0.7123], ["O", "4e", 0.3685, 0.0144, 0.3305], ["O", "4e", 0.4866, 0.6382, 0.424]]}}, "values": {"volume_Å3_per_atom": 14.32, "density_g_per_cm3": 4.98, "formation_energy_eV_per_atom": -0.742, "band_gap_eV": 0.96, "least_direct_gap_eV": 0.96, "magnetic_order": "antiferromagnetic", "net_spin_moment_μB_per_formula_unit": 0.0, "largest_atomic_spin_moment_μB": 0.61}, "measured": ["Measured at an unlisted temperature: a = 7.515 Å, b = 10.394 Å, c = 7.257 Å and β = 94.40° (Cao et al., Dalton Transactions, 2015; COD 7035127). The relaxed volume is 1.4% larger. In the measured cell, the relaxed fractional coordinates put every atom within 0.10 Å of its measured place."], "notes_on_the_results": {"notes": ["Relaxed CuCd(SeO₃)₂: space group P2_1/c, 40 atoms in the primitive cell, 14.32 Å³ per atom, 4.98 g/cm³", "Neighbours: Cu has 5 O (4 at 1.95 to 1.98 and 1 at 2.44 Å). Cd has 7 O (6 at 2.29 to 2.60 and 1 at 2.97 Å) [1 more O at 3.06 Å]. Se1 and Se2 have 3 O at 1.71 to 1.76 Å [SeO₃ trigonal pyramid]. O1 has 1 Se at 1.73 Å and 2 Cu at 1.95 and 2.44 Å. O2 has 1 Se at 1.73 Å and 2 Cd at 2.31 and 2.32 Å. O3 and O5 have 1 Se at 1.75 to 1.76 Å, 1 Cu at 1.97 to 1.98 Å (Se–O–Cu 116 to 117°) and 1 Cd at 2.46 to 2.60 Å. O4 has 1 Se at 1.76 Å, 1 Cu at 1.98 Å (Se–O–Cu 115°) and 1 Cd at 2.29 Å. O6 has 1 Se at 1.71 Å and 2 Cd at 2.31 and 2.97 Å. The shortest Cd–Se distance is 3.13 Å, Cu–Cu 3.38 Å, Cu–Cd 3.41 Å and Cd–Cd 3.77 Å.", "Formation energy: −0.742 eV per atom, from fcc Cu (space group Fm-3m), hcp Cd (space group P6_3/mmc), trigonal Se (space group P3_121) and O₂ molecules.", "Magnetism: antiferromagnetic, with no net moment. Spins are parallel out to 4.98 Å, and opposed in all of the Cu–Cu pairs at 5.09 Å and in none at 6.72 Å. The spins form (100) layers 2.8 to 4.8 Å apart, two up and two down. The moments within atomic spheres, whose radii are about 0.4 of each atom's shortest bond and so grow with it, are Cu ±0.61, O1 ±0.08, O3 ±0.08, O4 ±0.06, O5 ±0.08 μB.", "This is the lowest state found from 15 collinear starts. On the structure relaxed from parallel spins, rougher runs with fewer k-points give the states these energies in meV per Cu, by the share of Cu–Cu pairs that are opposed: this order (none at 3.38 Å, none at 4.98 Å and all at 5.09 Å), −1.9; all at 3.38 Å, none at 4.98 Å and all at 5.09 Å, −0.4; parallel, 0; none at 3.38 Å, half at 4.98 Å and all at 5.09 Å, +0.4. With the full k-points, and relaxed only where that promised a gain, this state lies 1.9 meV per Cu below parallel spins. Relaxing this order promised next to no gain, so its structure is the one to which the parallel start relaxed. The list leaves out further states, from +1.1 up.", "Band gap (revPBE+D3): 0.96 eV, direct. That is in the zone of the magnetic cell, which is twice as large as the crystal's primitive cell and folds its bands."]}, "run_times": {"this_calculation": ["The learned potential PET-MAD, first guess at the structure, which DFT may not use (40 atoms): 17 s on 4 vCPUs (AMD EPYC).", "revPBE+D3 single point, 21 runs (spin-polarised): from 13 s (40 atoms, 24 k-points) to 62 s (80 atoms, 36 k-points) on 16 vCPUs, summing to 8.9 min.", "revPBE+D3 single point (40 atoms, 24 k-points, light settings): 28 s on 4 vCPUs (AMD EPYC).", "revPBE+D3 relaxation (40 atoms, 36 k-points, spin-polarised, 8 steps): 45 s on 16 vCPUs (AMD EPYC).", "revPBE+D3 single point with band energies, 2 runs (80 atoms, 36 k-points, spin-polarised): 98 s (bands at 30 k-points) and 8.7 min (bands at 74 k-points) on 16 vCPUs.", "s-dftd3, D3 dispersion energies at several volumes (40 atoms): 1 s on 4 vCPUs (Intel Xeon).", "Together these used 5.4 vCPU-hours."]}}